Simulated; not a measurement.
{"material": "amorphous Si₀.₉Zn₀.₁O₁.₉ on GaN", "family": "amorphous insulators on GaN and silicon carbide", "design": {"channel": "GaN", "host": "Si", "guest": "Zn", "share": 0.1, "nitrogen": 0}, "what": "one cell of amorphous Si₀.₉Zn₀.₁O₁.₉", "formula": "Zn4O76Si36", "method": "Quenched from the melt with the learned potential PET-MAD, which also gave the vibrations, and relaxed with its cell in r²SCAN (our DFT code). The gap with vibrations is from one snapshot, so its difference from the gap at rest is noisy. A gap is at Γ. It passes over one filled level for every 20 anions, and up to as many empty ones that are spread over fewer than ten atoms. The optical permittivity is from r²SCAN in VASP.", "check_against_measurements": {"summary": "Barriers for holes were compared with 18 photoemission values from three groups, mostly of simple oxides on GaN. A change of insulator within one group's values was 0.63 eV off, against 1.03 eV for predicting no change, but among the metal oxides alone it was hardly better than predicting no change. Barriers for electrons failed the same check (1.6 eV off, no better than no change), and oxynitrides, the interface's own dipole and the other properties are unchecked.", "properties": {"barrier for holes": {"bar": "missed, with an error in a change of 0.63 eV, where 0.5 was allowed and predicting no change gives 1.03", "least_change_taken_as_resolved": "0.65 eV"}}, "failed": {"barrier for electrons": "an error in a change of 1.63 eV, against a bar of 0.50 and 1.60 for predicting no change"}}, "known_limit": "Against 12 measured cases on GaN and SiC, ten of this method's conduction edges were within about 0.8 eV, as often high as low. MgO's was about 3 eV too low, and that of an oxide of Al and Ti 1.5 eV too high. So a change in the barrier for electrons between insulators was no better than predicting none.", "caveats": ["By our own rule, a cell is partly crystallised if its cations' strongest Bragg peak is over half a perfect crystal's. Glassy ones have 0.15 to 0.4 of it, and some lie between.", "The hybrid's gaps of these glasses can miss those of real films by about 2 eV either way. Silica's is 9.9 eV against a measured 8.9 (Afanas'ev and Stesmans, 2000), and MgO's barriers on GaN are 2.3 eV for holes and 0.1 for electrons, against a measured 1.2 and 2.8 (Supardan and colleagues, 2019)."], "quench_ps": 13.8, "partly_crystallised": false, "density_g_cm3": 2.415, "optical_permittivity_zz": 2.211, "gap_ev": {"r2scan": 5.296, "hse06": 6.518, "dielectric_dependent_pbe0": 9.386, "dielectric_dependent_pbe0_with_vibrations": 8.929}, "cations": {"Si": {"anions_around": 4.0, "median_bond_angstrom": 1.617}, "Zn": {"anions_around": 2.25, "median_bond_angstrom": 1.769}}, "largest_force_left_ev_angstrom": 0.045, "structure_from_learned_potential": {"lattice_angstrom": [[11.942, 0.0, 0.0], [0.0, 11.942, 0.0], [0.0, 0.0, 11.942]], "sites_fractional": [["Si", 0.7598, 0.4654, 0.6896], ["O", 0.183, 0.9783, 0.9095], ["O", 0.8494, 0.5486, 0.2766], ["O", 0.4265, 0.4584, 0.6724], ["O", 0.3672, 0.7083, 0.6878], ["O", 0.9767, 0.9275, 0.9608], ["Si", 0.9285, 0.8885, 0.0808], ["Si", 0.6199, 0.226, 0.0851], ["O", 0.9784, 0.8354, 0.5451], ["Si", 0.8836, 0.0837, 0.2247], ["O", 0.3361, 0.4917, 0.8753], ["O", 0.2249, 0.392, 0.3514], ["Si", 0.3518, 0.2262, 0.0895], ["Zn", 0.2967, 0.6458, 0.8014], ["O", 0.3841, 0.254, 0.4151], ["O", 0.6532, 0.1961, 0.822], ["O", 0.5821, 0.6215, 0.8728], ["Zn", 0.1521, 0.9302, 0.3118], ["O", 0.9246, 0.1095, 0.3516], ["O", 0.3795, 0.8892, 0.5689], ["Si", 0.4146, 0.5225, 0.173], ["Si", 0.9819, 0.5157, 0.5768], ["O", 0.0165, 0.3959, 0.2749], ["O", 0.934, 0.6261, 0.5156], ["Si", 0.7238, 0.1086, 0.8983], ["Si", 0.056, 0.6191, 0.7941], ["O", 0.9471, 0.5061, 0.0898], ["O", 0.9629, 0.9814, 0.177], ["O", 0.9696, 0.5469, 0.8755], ["O", 0.6692, 0.2572, 0.2047], ["O", 0.3758, 0.7054, 0.4615], ["O", 0.8973, 0.1893, 0.1384], ["O", 0.949, 0.3344, 0.9657], ["O", 0.5876, 0.2454, 0.4879], ["Si", 0.3217, 0.1735, 0.7261], ["Si", 0.4013, 0.4002, 0.7918], ["O", 0.4217, 0.6133, 0.2721], ["O", 0.0582, 0.4539, 0.4856], ["O", 0.0098, 0.0972, 0.5657], ["Si", 0.0942, 0.3738, 0.3843], ["Si", 0.2676, 0.4567, 0.9941], ["O", 0.8745, 0.4428, 0.6214], ["Si", 0.3319, 0.3205, 0.3102], ["O", 0.2006, 0.1422, 0.6744], ["O", 0.5647, 0.6327, 0.6507], ["O", 0.0642, 0.5407, 0.6816], ["Si", 0.3049, 0.0293, 0.9366], ["Si", 0.4659, 0.19, 0.5041], ["O", 0.0658, 0.604, 0.2425], ["O", 0.6652, 0.1111, 0.0223], ["Si", 0.7004, 0.9235, 0.1696], ["Si", 0.499, 0.8788, 0.0088], ["Si", 0.0894, 0.0629, 0.6703], ["Si", 0.6443, 0.6628, 0.757], ["O", 0.0506, 0.1358, 0.9922], ["Si", 0.6454, 0.3247, 0.8645], ["O", 0.7541, 0.037, 0.2267], ["O", 0.4872, 0.517, 0.4729], ["Si", 0.0563, 0.0264, 0.9112], ["Si", 0.6636, 0.794, 0.3989], ["Si", 0.6266, 0.9158, 0.7793], ["O", 0.301, 0.5376, 0.098], ["Si", 0.0812, 0.8137, 0.6312], ["O", 0.5639, 0.9655, 0.6694], ["O", 0.8492, 0.1499, 0.9215], ["O", 0.7926, 0.8852, 0.0768], ["O", 0.5162, 0.5357, 0.0817], ["O", 0.3152, 0.2968, 0.7847], ["O", 0.377, 0.9362, 0.0031], ["O", 0.299, 0.2295, 0.2146], ["O", 0.6486, 0.4408, 0.613], ["O", 0.5861, 0.8768, 0.4701], ["O", 0.4752, 0.0575, 0.4775], ["O", 0.1356, 0.4403, 0.9842], ["O", 0.1885, 0.7577, 0.5662], ["O", 0.7267, 0.9948, 0.8261], ["Si", 0.0357, 0.122, 0.4334], ["O", 0.2884, 0.1278, 0.026], ["O", 0.5448, 0.9041, 0.885], ["Zn", 0.6309, 0.2546, 0.3464], ["Zn", 0.7662, 0.612, 0.1704], ["O", 0.3272, 0.3393, 0.0211], ["O", 0.14, 0.0484, 0.395], ["O", 0.6762, 0.7931, 0.7535], ["O", 0.5929, 0.68, 0.3842], ["O", 0.9626, 0.771, 0.3403], ["O", 0.4838, 0.7449, 0.0247], ["O", 0.6601, 0.3262, 0.9997], ["O", 0.0745, 0.2498, 0.4267], ["O", 0.4193, 0.4037, 0.2429], ["O", 0.5774, 0.9257, 0.1107], ["O", 0.7797, 0.7733, 0.4642], ["O", 0.4853, 0.2084, 0.0909], ["O", 0.021, 0.0691, 0.7873], ["Si", 0.9125, 0.7488, 0.4643], ["Si", 0.9679, 0.5112, 0.2241], ["O", 0.1613, 0.8031, 0.2392], ["O", 0.6926, 0.8352, 0.2727], ["O", 0.4154, 0.1932, 0.6303], ["O", 0.9745, 0.7679, 0.1219], ["Si", 0.9362, 0.2072, 0.0079], ["O", 0.7592, 0.5943, 0.7338], ["Si", 0.5009, 0.9459, 0.5493], ["Si", 0.5315, 0.5104, 0.6012], ["Si", 0.0452, 0.737, 0.2364], ["Si", 0.4672, 0.6301, 0.3982], ["O", 0.031, 0.7427, 0.7371], ["O", 0.7447, 0.3911, 0.8023], ["O", 0.6911, 0.6682, 0.0574], ["O", 0.5209, 0.3696, 0.8421], ["Si", 0.5705, 0.64, 0.0093], ["O", 0.1639, 0.6345, 0.871], ["O", 0.13, 0.9344, 0.665], ["Si", 0.3259, 0.7636, 0.5745], ["Si", 0.0012, 0.4593, 0.9752], ["O", 0.3574, 0.0806, 0.8204]]}, "structure_after_r2scan": {"lattice_angstrom": [[11.747, -0.315, -0.077], [-0.315, 12.604, 0.348], [-0.077, 0.348, 11.576]], "sites_fractional": [["Si", 0.7611, 0.4862, 0.7041], ["O", 0.1784, 0.9977, 0.9183], ["O", 0.859, 0.555, 0.2617], ["O", 0.4253, 0.4687, 0.6698], ["O", 0.3715, 0.7322, 0.6985], ["O", 0.9679, 0.9474, 0.9517], ["Si", 0.9187, 0.8983, 0.0722], ["Si", 0.6197, 0.214, 0.0923], ["O", 0.9718, 0.8221, 0.5506], ["Si", 0.8743, 0.0742, 0.2213], ["O", 0.3377, 0.472, 0.8722], ["O", 0.2318, 0.3778, 0.3816], ["Si", 0.3492, 0.2178, 0.1096], ["Zn", 0.3221, 0.6324, 0.8063], ["O", 0.4012, 0.2524, 0.432], ["O", 0.6555, 0.2078, 0.8138], ["O", 0.5622, 0.6314, 0.8735], ["Zn", 0.1395, 0.9606, 0.2804], ["O", 0.9109, 0.0973, 0.3523], ["O", 0.3926, 0.8738, 0.5253], ["Si", 0.408, 0.5151, 0.1809], ["Si", 0.9919, 0.5209, 0.5774], ["O", 0.0378, 0.4252, 0.277], ["O", 0.9497, 0.6224, 0.5], ["Si", 0.7108, 0.1125, 0.8923], ["Si", 0.0726, 0.6127, 0.7938], ["O", 0.9681, 0.5068, 0.0808], ["O", 0.9544, 0.9809, 0.1748], ["O", 0.9774, 0.5329, 0.8627], ["O", 0.6885, 0.2304, 0.2099], ["O", 0.3507, 0.6787, 0.4739], ["O", 0.8974, 0.1791, 0.1358], ["O", 0.9338, 0.3328, 0.9686], ["O", 0.6132, 0.2343, 0.5009], ["Si", 0.3361, 0.1687, 0.7327], ["Si", 0.4004, 0.3938, 0.7849], ["O", 0.3987, 0.6067, 0.2712], ["O", 0.0537, 0.4403, 0.4999], ["O", 0.0295, 0.0837, 0.5493], ["Si", 0.0938, 0.375, 0.394], ["Si", 0.2675, 0.4291, 0.9921], ["O", 0.8774, 0.4674, 0.6389], ["Si", 0.3374, 0.3186, 0.3301], ["O", 0.2235, 0.1198, 0.6695], ["O", 0.5635, 0.6415, 0.6454], ["O", 0.0871, 0.5533, 0.6728], ["Si", 0.3046, 0.0327, 0.9599], ["Si", 0.486, 0.1817, 0.5141], ["O", 0.0713, 0.6311, 0.23], ["O", 0.6462, 0.1098, 0.0177], ["Si", 0.6944, 0.9149, 0.1636], ["Si", 0.4825, 0.8679, 0.0116], ["Si", 0.101, 0.0534, 0.6642], ["Si", 0.6387, 0.6729, 0.7593], ["O", 0.05, 0.1502, 0.9807], ["Si", 0.6459, 0.3238, 0.8656], ["O", 0.7439, 0.024, 0.2198], ["O", 0.4945, 0.5263, 0.4661], ["Si", 0.0538, 0.0447, 0.9066], ["Si", 0.6637, 0.7957, 0.3982], ["Si", 0.6176, 0.9118, 0.7798], ["O", 0.295, 0.5039, 0.0988], ["Si", 0.0803, 0.8113, 0.6383], ["O", 0.5563, 0.9537, 0.6621], ["O", 0.8423, 0.1465, 0.9177], ["O", 0.7815, 0.8934, 0.0613], ["O", 0.5121, 0.5423, 0.0904], ["O", 0.3167, 0.2912, 0.7645], ["O", 0.3654, 0.9283, 0.0114], ["O", 0.2946, 0.2374, 0.233], ["O", 0.6512, 0.461, 0.6195], ["O", 0.6132, 0.8957, 0.4581], ["O", 0.4849, 0.0602, 0.4726], ["O", 0.1342, 0.4138, 0.9708], ["O", 0.1876, 0.7707, 0.5689], ["O", 0.7061, 0.0043, 0.8245], ["Si", 0.0338, 0.1277, 0.4155], ["O", 0.2928, 0.1078, 0.067], ["O", 0.5286, 0.8912, 0.8828], ["Zn", 0.6573, 0.234, 0.3562], ["Zn", 0.775, 0.6285, 0.1607], ["O", 0.3213, 0.3149, 0.0183], ["O", 0.1366, 0.0805, 0.3501], ["O", 0.6732, 0.7987, 0.7593], ["O", 0.5602, 0.7098, 0.3833], ["O", 0.9566, 0.7745, 0.3347], ["O", 0.4658, 0.7392, 0.0307], ["O", 0.6579, 0.3149, 0.0049], ["O", 0.0458, 0.2549, 0.4151], ["O", 0.4239, 0.4051, 0.2591], ["O", 0.566, 0.9122, 0.1132], ["O", 0.7734, 0.7491, 0.4668], ["O", 0.4848, 0.2079, 0.1183], ["O", 0.0266, 0.0804, 0.7738], ["Si", 0.9114, 0.7405, 0.4629], ["Si", 0.983, 0.5287, 0.2161], ["O", 0.1544, 0.8318, 0.2317], ["O", 0.7063, 0.8242, 0.267], ["O", 0.4424, 0.1763, 0.6461], ["O", 0.9637, 0.7828, 0.1125], ["Si", 0.9315, 0.2072, 0.0017], ["O", 0.7529, 0.6062, 0.7492], ["Si", 0.5112, 0.9437, 0.5303], ["Si", 0.5348, 0.523, 0.5996], ["Si", 0.0424, 0.7547, 0.2293], ["Si", 0.4478, 0.6324, 0.3981], ["O", 0.0386, 0.7325, 0.7478], ["O", 0.7454, 0.4047, 0.8157], ["O", 0.6831, 0.6848, 0.0556], ["O", 0.5205, 0.3634, 0.838], ["Si", 0.5584, 0.6485, 0.0137], ["O", 0.1824, 0.6202, 0.8748], ["O", 0.1208, 0.9279, 0.6771], ["Si", 0.3258, 0.7629, 0.5715], ["Si", 0.003, 0.4476, 0.9692], ["O", 0.3675, 0.098, 0.8505]]}, "run_times": ["r²SCAN and HSE06 on the channel's crystal in our DFT code (4 atoms): 11 s on 16 vCPUs (Intel Xeon).", "melt, quench and vibrations of the glass with PET-MAD, 6 runs (116 atoms): 1,247 to 2,965 s each on 4 vCPUs (AMD EPYC, Intel Xeon).", "r²SCAN relaxation of the glass in our DFT code, 6 runs (116 atoms): 167 to 259 s each on 16 vCPUs (AMD EPYC, Intel Xeon).", "levels of the glass in our DFT code, once with HSE06 and twice with dielectric-dependent PBE0, 6 runs (116 atoms): 216 to 389 s each on 16 vCPUs (AMD EPYC, Intel Xeon).", "melt and quench of the insulator on the channel with PET-MAD, 10 runs (299 atoms): 785 to 2,115 s each on 16 vCPUs (AMD EPYC, Intel Xeon).", "r²SCAN relaxation of the stack in our DFT code, 10 runs (389 atoms): 312 to 669 s each on 16 vCPUs (AMD EPYC, Intel Xeon)."]}